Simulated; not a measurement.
{"formula": "TlPdBr3", "space_group": "C2/c", "property": "effective masses", "method": {"name": "r²SCAN+rVV10 without spin–orbit coupling or phonons, as the bare bands' conductivity masses, averaged over each edge's carriers at 300 K", "program": "The DFT code and BoltzTraP2 26.3.1"}, "notes": ["A carrier's mass is the harmonic mean over directions.", "The distance to the next band is the least at one k-point, among the states within 0.1 eV of the edge.", "Spin–orbit coupling on its heavy atoms can change the masses markedly.", "Coordinates of k are in the reciprocal axes of the conventional cell."], "caution": "Some of these results are doubtful; see the notes after them.", "structure": {"cell": {"a": 7.201, "b": 11.504, "c": 7.234, "beta": 90.13}, "sites": [["Tl", "4e", 0, 0.3429, 0.25], ["Pd", "4a", 0, 0, 0], ["Br", "4e", 0, 0.8561, 0.25], ["Br", "8f", 0.2202, 0.4123, 0.6331]], "relaxed_in": "r²SCAN+rVV10", "starting_structure": "a calculated one from the Alexandria database"}, "values": {"electron_mass_mₑ": 0.62, "electron_masses_by_direction_mₑ": {"at 12° from [10−1]": 0.36, "along b": 0.7, "at 12° from [101]": 1.6}, "electron_density_of_states_mass_mₑ": 1.1, "effective_density_of_conduction_states_at_300_K_per_cm3": 3e+19, "conduction_bottom_at": "near k = (0.2, 1, 0.41)", "distance_to_the_next_conduction_band_eV": 0.57, "hole_mass_mₑ": 1.1, "hole_masses_by_direction_mₑ": {"at 4° from [101]": 0.45, "at 4° from [10−1]": 2.3, "along b": 24}, "hole_density_of_states_mass_mₑ": 3.3, "effective_density_of_valence_states_at_300_K_per_cm3": 1.5e+20, "valence_top_at": "zone-boundary point k = (0.5, 0.5, 0)", "distance_to_the_next_valence_band_eV": 0.26}, "ground_state": {"method": "r²SCAN+rVV10", "program": "dft", "energy_above_hull_meV_per_atom": 27, "magnetic_order": "none"}, "notes_on_the_results": {"notes": ["The gap of these bands, 0.74 eV, is well under HSE06's with spin–orbit coupling, 1.70, so their edges may be other states than the real ones, or have other shapes.", "The remaining notes are on the crystal's structure and ground state.", "The crystal's relaxation began in space group P-1 with 10 atoms in the primitive cell, and ended within 0.03 Å of the higher symmetry of space group C2/c.", "In our tests on compounds of Rh, Ir, Pd, Pt or Au with oxygen or a halogen, so narrow a gap in r²SCAN+rVV10 was typically 45 to 65% narrower than HSE06's, which may itself be too wide."], "on_the_method": {"known_error": "These bands' gap is far from HSE06's, which our tests don't cover, and a light band's mass can then be off by a factor of two or more."}}, "run_times": {"this_property": ["r²SCAN+rVV10 single point with band energies, 6 runs (10 atoms, 90 k-points): from 8 s (bands at 91 k-points) to 53 s (bands at 320 k-points) on 16 vCPUs (Intel Xeon), summing to 2.1 min.", "BoltzTraP2, band interpolation and Boltzmann transport (10 atoms, 5 bands, 606 irreducible k-points): 6 s on 4 vCPUs (AMD EPYC).", "Together these used 33 vCPU-minutes."]}}